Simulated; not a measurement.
{"material": "amorphous SiO₂/largely crystalline HfO₂ with an oxide layer of 50% Ge and 50% Sr, at 3.6×10¹⁴ cations/cm²", "family": "thinner and thicker dipole layers between amorphous silica and largely crystalline hafnia", "design": {"dopant": "Sr", "codopant": "Ge", "share": 50, "cations": 4}, "added_cations_1e14_per_cm2": {"Ge": 1.81, "Sr": 1.81}, "method": "Learned potentials made this structure. NEP89 quenched the two films, and PET-MAD relaxed them, and then, with every mass set to 25 u, melted the middle of the stack at 5000 K, held it at 3200 K for 4.5 ps, cooled it to 1400 K in 9 ps and then to 100 K, and relaxed it. r²SCAN at 500 eV (PAW, Γ point, dipole correction) then relaxed it for up to 12 steps, towards 0.12 eV/Å. Atoms tagged 0 stayed where the potentials put them, and those tagged 2 moved as one body. The undoped stacks' and crystalline oxides' values were calculated beforehand in the DFT code, with the same PAW files. A threshold shift is the vacuum step of a blank, which is the same stack with a layer of HfO₂, less this stack's. The blank's layer has as many cations as this one. What HSE06 adds to the blank is taken from a blank with eight. No cell was tested for whether bonds still join the silica to the hafnia.", "check_against_measurements": "At this dose the method failed its check. With La, Al and Y, mean shifts from the blank were 0.165 V off, where predicting no shift gives 0.166, though the three came out in the measured order. From the stack with no layer, which wasn't the check's zero, they were 0.05 V off. The measured values were interpolated or scaled from other doses, and the other elements and quantities are unchecked at this one. No measured shift was compared for Ge. Measured with Sr alone, in other stacks: the most negative of five caps of unknown dose (Kirsch et al., Applied Physics Letters, 2008), whose shifts were 0.25 to 0.6 V in size (Sivasubramani et al., VLSI Symposium 2007).", "limits": "There is no silicon channel, gate metal or fixed charge, and the layer was put at the interface by hand. The potentials have no explicit long-range electrostatics. PET-MAD's energies favour large dipoles more than r²SCAN's do, so it probably exaggerates differences between layers. The slab's free faces can set its gap. The melt's height is fixed by an assumed volume for each oxide, which the added thickness mostly repeats.", "note": "This is one small glass. Its step scatters from glass to glass by 0.6 to 1.2 V, depending on the layer, so only the mean of many is a prediction. A state's shares are as the DFT code divides it among the atoms, and another division would give other shares.", "zero_of_the_shifts": "The blank only adds HfO₂ to HfO₂, which should shift nothing, yet its vacuum step lies 0.21 ± 0.05 V from that of the stack with no layer, for an unknown cause. So the zero of these shifts is unsure by about that much, and those from the blank were mostly more negative than the measured ones.", "threshold_shift_of_all_cells_V": {"mean": -0.44, "standard_error": 0.072, "cells": 128, "mean_from_the_stack_with_no_layer": -0.226}, "r2SCAN": {"vacuum_step_hafnia_less_silica_eV": -1.052, "slab_gap_eV": 4.392, "highest_filled_state_shares": {"Si": 0.0, "O": 0.94, "Hf": 0.05, "Sr": 0.0, "Ge": 0.01}, "lowest_empty_state_shares": {"Si": 0.01, "O": 0.53, "Hf": 0.29, "Sr": 0.02, "Ge": 0.15}, "threshold_shift_V": -0.66, "largest_force_left_eV_per_angstrom": 0.065, "dopants": {"Ge": {"effective_coordination_number": 4.36, "oxygen_bond_angstrom": 1.804, "share_of_its_oxygens_on_Si": 0.11, "share_of_its_oxygens_on_Hf": 0.89}, "Sr": {"effective_coordination_number": 6.62, "oxygen_bond_angstrom": 2.608, "share_of_its_oxygens_on_Si": 0.38, "share_of_its_oxygens_on_Hf": 0.77}}, "Si_O_Si_bridges": 45, "oxygens_on_one_Si": 6, "O_O_bonds": 0}, "structure_from_the_learned_potentials": {"cell_angstrom": [10.5, 10.5, 28.0], "elements": "Si O Si O O O O Si Si Si O Si Si O O O O O Si O O O Si Si O O Si O O Si Si O Si O O O O O Si O O Si O O O O O Si Si O O O O Si Si O O O O O O Si Si O O O O Si O Si O O O Hf Hf O Hf Hf O Hf Hf O O O O O O O O O Hf Hf Hf O O O O O O O Hf Hf Hf Hf O O O O Hf O O O Hf O O Hf O O O O O Hf O O O O O Hf O O O O Hf O Hf Hf Hf Hf O O O O O Hf O O O O O O Sr Ge Sr Ge", "tags": "1111100100001101100111010101011000010011100001010010110000011100101110112221112112112111112221111212111212121111121222121121221211121111121112211111111111", "positions_angstrom": [[6.302, 6.94, 9.557], [1.344, 7.637, 12.953], [1.818, 4.323, 10.566], [3.175, 1.169, 12.113], [7.045, 0.429, 9.523], [4.228, 0.771, 6.012], [3.615, 0.023, 8.366], [10.156, 6.208, 10.105], [8.544, 1.323, 6.128], [1.654, 8.799, 6.632], [7.317, 7.693, 6.109], [6.32, 3.353, 6.164], [7.57, 4.728, 10.945], [7.118, 3.36, 10.193], [10.498, 6.438, 8.553], [6.512, 5.943, 10.796], [8.937, 5.171, 10.222], [3.289, 8.769, 6.463], [4.272, 9.977, 6.981], [6.729, 8.405, 9.985], [0.565, 0.808, 12.282], [9.169, 6.756, 13.198], [1.027, 1.058, 5.843], [5.84, 3.054, 9.215], [3.034, 5.487, 8.029], [4.789, 2.183, 10.122], [7.544, 6.204, 6.752], [9.998, 7.6, 10.897], [8.376, 9.32, 7.992], [4.708, 1.271, 11.484], [7.842, 5.924, 13.64], [3.107, 3.1, 7.138], [0.102, 6.146, 6.973], [7.594, 2.522, 5.579], [7.888, 10.376, 5.712], [8.729, 1.177, 13.127], [9.104, 5.886, 6.445], [1.35, 9.315, 8.174], [1.719, 1.513, 11.443], [9.443, 0.196, 10.302], [0.845, 5.517, 10.949], [2.081, 4.222, 7.673], [1.308, 1.248, 7.449], [0.946, 4.78, 6.666], [2.177, 1.953, 5.065], [1.585, 3.109, 11.586], [8.712, 1.345, 7.772], [6.55, 9.85, 10.634], [7.343, 9.203, 6.712], [6.665, 4.953, 6.171], [7.251, 9.514, 15.279], [1.139, 9.95, 5.585], [5.035, 10.238, 11.02], [4.032, 5.521, 9.271], [8.544, 0.18, 8.896], [5.803, 9.532, 7.104], [6.145, 2.661, 7.642], [0.892, 7.412, 6.324], [7.179, 6.339, 8.33], [7.703, 4.675, 12.55], [1.455, 3.74, 9.09], [9.46, 0.181, 12.027], [2.012, 0.276, 8.56], [4.918, 3.121, 5.327], [3.299, 4.98, 10.615], [10.025, 1.533, 5.483], [1.732, 0.911, 9.972], [10.236, 7.756, 12.517], [5.19, 4.49, 8.938], [3.613, 2.255, 5.838], [4.696, 6.989, 9.303], [7.49, 9.954, 11.952], [2.043, 9.492, 21.086], [9.049, 7.82, 22.216], [0.31, 5.384, 20.608], [0.271, 6.191, 18.682], [8.983, 2.402, 19.852], [7.578, 5.246, 16.885], [9.058, 4.394, 21.114], [5.556, 8.32, 14.999], [5.542, 7.692, 18.479], [7.3, 6.575, 22.344], [5.529, 6.86, 16.592], [7.274, 1.035, 19.854], [5.547, 1.428, 21.791], [3.804, 8.669, 18.9], [8.946, 1.363, 17.833], [3.43, 3.486, 16.632], [0.607, 6.444, 15.085], [2.166, 6.378, 17.059], [3.79, 0.093, 21.623], [7.291, 0.092, 21.635], [5.546, 7.829, 22.21], [6.905, 1.562, 15.5], [3.807, 3.409, 19.627], [5.32, 9.511, 16.988], [0.946, 3.692, 16.018], [3.802, 9.015, 22.926], [5.796, 4.247, 16.559], [9.05, 1.424, 21.806], [0.227, 0.159, 17.801], [3.941, 5.44, 16.581], [3.74, 0.006, 17.882], [3.81, 5.387, 20.606], [4.094, 5.994, 18.634], [2.049, 1.428, 21.788], [7.28, 3.539, 19.449], [2.038, 6.921, 20.41], [6.833, 0.414, 13.698], [3.804, 0.829, 19.763], [9.01, 6.754, 16.812], [7.258, 8.87, 18.559], [2.033, 2.519, 20.045], [5.56, 4.401, 21.103], [8.123, 5.014, 14.948], [0.289, 0.09, 21.633], [5.54, 6.92, 20.404], [3.799, 6.573, 22.347], [3.293, 5.532, 14.661], [0.295, 9.01, 22.935], [5.477, 1.555, 17.949], [7.45, 10.416, 17.152], [7.289, 9.013, 22.935], [9.228, 9.478, 17.093], [2.059, 4.398, 21.105], [0.3, 6.569, 22.353], [9.103, 4.15, 17.235], [7.315, 5.385, 20.606], [0.304, 3.458, 19.556], [2.037, 9.555, 17.332], [0.777, 1.071, 15.891], [5.548, 9.493, 21.074], [5.201, 2.382, 16.24], [7.244, 6.235, 18.681], [0.216, 5.454, 16.748], [9.038, 7.806, 18.49], [5.608, 2.466, 20.013], [2.046, 7.824, 22.215], [6.594, 6.941, 13.927], [9.835, 9.285, 12.799], [0.236, 0.902, 19.764], [9.052, 6.917, 20.408], [9.043, 9.488, 21.089], [1.987, 7.758, 18.52], [3.331, 8.11, 14.879], [0.278, 8.788, 18.905], [3.51, 1.152, 15.944], [5.092, 9.868, 13.872], [2.024, 1.647, 18.087], [5.688, 1.752, 12.666], [9.34, 2.604, 15.157], [2.152, 6.854, 14.401], [2.409, 10.197, 14.162], [2.005, 2.33, 16.428]]}, "structure_after_r2SCAN": {"cell_angstrom": [10.5, 10.5, 28.0], "elements": "Si O Si O O O O Si Si Si O Si Si O O O O O Si O O O Si Si O O Si O O Si Si O Si O O O O O Si O O Si O O O O O Si Si O O O O Si Si O O O O O O Si Si O O O O Si O Si O O O Hf Hf O Hf Hf O Hf Hf O O O O O O O O O Hf Hf Hf O O O O O O O Hf Hf Hf Hf O O O O Hf O O O Hf O O Hf O O O O O Hf O O O O O Hf O O O O Hf O Hf Hf Hf Hf O O O O O Hf O O O O O O Sr Ge Sr Ge", "tags": "1111100100001101100111010101011000010011100001010010110000011100101110112221112112112111112221111212111212121111121222121121221211121111121112211111111111", "positions_angstrom": [[6.288, 6.916, 9.544], [1.302, 7.543, 12.956], [1.806, 4.309, 10.572], [3.164, 1.091, 12.119], [7.053, 0.432, 9.536], [4.228, 0.771, 6.012], [3.615, 0.023, 8.366], [10.139, 6.173, 10.086], [8.544, 1.323, 6.128], [1.654, 8.799, 6.632], [7.317, 7.693, 6.109], [6.32, 3.353, 6.164], [7.586, 4.688, 10.864], [7.135, 3.321, 10.126], [10.498, 6.438, 8.553], [6.543, 5.926, 10.781], [8.93, 5.129, 10.112], [3.289, 8.769, 6.463], [4.272, 9.977, 6.981], [6.693, 8.402, 9.862], [0.555, 0.809, 12.268], [9.116, 6.717, 13.149], [1.027, 1.058, 5.843], [5.822, 3.02, 9.219], [3.034, 5.487, 8.029], [4.806, 2.17, 10.195], [7.544, 6.204, 6.752], [9.973, 7.566, 10.868], [8.376, 9.32, 7.992], [4.708, 1.208, 11.528], [7.888, 5.742, 13.57], [3.107, 3.1, 7.138], [0.102, 6.146, 6.973], [7.594, 2.522, 5.579], [7.888, 10.376, 5.712], [8.661, 1.037, 13.061], [9.104, 5.886, 6.445], [1.35, 9.315, 8.174], [1.733, 1.497, 11.448], [9.459, 0.164, 10.283], [0.789, 5.462, 10.966], [2.081, 4.222, 7.673], [1.308, 1.248, 7.449], [0.946, 4.78, 6.666], [2.177, 1.953, 5.065], [1.642, 3.09, 11.592], [8.712, 1.345, 7.772], [6.532, 9.802, 10.585], [7.343, 9.203, 6.712], [6.665, 4.953, 6.171], [7.209, 9.202, 15.183], [1.139, 9.95, 5.585], [5.026, 10.205, 10.983], [4.013, 5.508, 9.285], [8.544, 0.18, 8.896], [5.803, 9.532, 7.104], [6.145, 2.661, 7.642], [0.892, 7.412, 6.324], [7.179, 6.339, 8.33], [7.762, 4.55, 12.444], [1.462, 3.733, 9.09], [9.499, 0.129, 11.99], [2.012, 0.276, 8.56], [4.918, 3.121, 5.327], [3.264, 5.005, 10.628], [10.025, 1.533, 5.483], [1.731, 0.908, 9.97], [10.211, 7.686, 12.487], [5.154, 4.454, 8.97], [3.613, 2.255, 5.838], [4.684, 6.964, 9.32], [7.474, 9.756, 11.891], [1.974, 9.028, 20.903], [8.98, 7.356, 22.033], [0.241, 4.92, 20.425], [0.244, 5.751, 18.505], [8.924, 1.968, 19.681], [7.486, 4.937, 16.678], [8.99, 3.93, 20.93], [5.493, 8.033, 14.908], [5.468, 7.288, 18.345], [7.231, 6.111, 22.161], [5.471, 6.501, 16.454], [7.2, 0.524, 19.625], [5.478, 0.964, 21.607], [3.732, 8.267, 18.725], [8.919, 1.028, 17.683], [3.366, 3.126, 16.424], [0.569, 5.993, 14.848], [2.092, 6.049, 16.83], [3.721, -0.371, 21.44], [7.222, -0.372, 21.452], [5.478, 7.365, 22.026], [6.895, 1.206, 15.468], [3.736, 2.968, 19.458], [5.265, 9.16, 16.843], [0.864, 3.311, 15.95], [3.733, 8.551, 22.743], [5.739, 3.897, 16.278], [8.981, 0.96, 21.623], [0.181, -0.249, 17.629], [3.885, 5.079, 16.383], [3.664, -0.382, 17.701], [3.741, 4.923, 20.423], [3.989, 5.569, 18.448], [1.98, 0.964, 21.605], [7.206, 3.062, 19.307], [1.969, 6.457, 20.226], [6.814, 0.103, 13.65], [3.739, 0.391, 19.592], [8.954, 6.44, 16.668], [7.167, 8.456, 18.425], [1.964, 2.07, 19.883], [5.491, 3.937, 20.92], [8.253, 4.764, 14.81], [0.22, -0.374, 21.45], [5.471, 6.456, 20.221], [3.73, 6.109, 22.164], [3.271, 5.251, 14.471], [0.226, 8.546, 22.752], [5.368, 1.213, 17.767], [7.377, 10.098, 17.096], [7.22, 8.549, 22.752], [9.132, 9.129, 16.997], [1.99, 3.934, 20.922], [0.231, 6.105, 22.17], [8.972, 3.827, 17.116], [7.246, 4.921, 20.423], [0.232, 3.006, 19.389], [1.961, 9.161, 17.179], [0.723, 0.69, 15.734], [5.48, 9.029, 20.891], [5.131, 2.024, 16.035], [7.167, 5.811, 18.517], [0.12, 5.099, 16.556], [8.952, 7.428, 18.363], [5.523, 2.011, 19.836], [1.977, 7.36, 22.032], [6.576, 6.646, 13.898], [9.894, 9.239, 12.765], [0.199, 0.454, 19.589], [8.984, 6.453, 20.225], [8.974, 9.024, 20.906], [1.921, 7.343, 18.359], [3.3, 7.825, 14.794], [0.214, 8.364, 18.745], [3.445, 0.779, 15.761], [5.08, 9.557, 13.723], [1.986, 1.256, 17.917], [5.646, 1.582, 12.781], [9.26, 2.251, 15.143], [2.115, 6.574, 14.309], [2.329, 9.872, 13.965], [1.953, 1.949, 16.265]]}, "run_times": ["melt and quench of 2 cells with the learned potential PET-MAD, 64 runs (154 atoms): 1,842 to 5,367 s each on 4 vCPUs (AMD EPYC, Intel Xeon).", "r²SCAN relaxation, 128 runs (154 atoms): 109 to 813 s each on 16 vCPUs (AMD EPYC, Intel Xeon).", "HSE06 single point, 4 runs (154 atoms): 447 to 645 s each on 16 vCPUs (AMD EPYC)."]}